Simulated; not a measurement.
{"formula": "Ni10ZnP3", "space_group": "P-3m1", "property": "Bader charges", "method": {"name": "r²SCAN, with Bader's analysis of the density", "program": "our DFT code", "known_error": "In our tests on over 100 crystals, our DFT code's and VASP's mean charges of an element differed by 0.01 e in the median, and by about 0.3 e at most, in perchlorates, where our DFT code's match a calculation with all the electrons."}, "notes": ["Sites are numbered by element in the order of the structure's list, and are given only where an element's atoms differ by 0.05 e or more.", "A Bader charge is not an oxidation state: in a salt it's usually smaller, and in an alloy it also counts how the atoms share the space.", "Our own script averages the atoms' charges, and gives any maximum of the density on a bond between two like atoms of a non-metal or metalloid to those atoms.", "Electrons between the atoms, as in an electride, count as an atom's unless the density has a maximum there."], "values": {"mean_charges_e": {"Ni": 0.08, "Zn": 0.36, "P": -0.39}, "charges_of_unlike_sites_e": {"Ni1": 0.11, "Ni2": 0.1, "Ni3": 0.08, "Ni4": 0.07, "Ni5": 0.12, "Ni6": 0.07, "Ni7": 0.06, "P1": -0.31, "P2": -0.43}, "mean_basin_volumes_Å3": {"Ni": 10.6, "Zn": 11.6, "P": 12.0}}, "structure": {"cell": {"a": 7.577, "c": 9.266}, "sites": [["Ni", "2c", 0, 0, 0.1211], ["Ni", "2d", "1/3", "2/3", 0.1138], ["Ni", "2d", "1/3", "2/3", 0.598], ["Ni", "6g", 0.3412, 0, 0], ["Ni", "6i", 0.1397, 0.8603, 0.7043], ["Ni", "6i", 0.1822, 0.8178, 0.434], ["Ni", "6i", 0.4915, 0.5085, 0.2593], ["Zn", "1b", 0, 0, 0.5], ["Zn", "2d", "1/3", "2/3", 0.8605], ["P", "3f", 0.5, 0, 0.5], ["P", "6i", 0.165, 0.835, 0.1909]], "relaxed_in": "r²SCAN", "starting_structure": "a measured one from the Crystallography Open Database"}, "ground_state": {"method": "r²SCAN", "program": "our DFT code", "energy_above_hull_meV_per_atom": 0, "magnetic_order": "none"}, "run_times": {"this_property": ["Our DFT code, r²SCAN single point with Bader charges (42 atoms, 243 k-points): 83 s on 16 vCPUs (AMD EPYC)."]}}